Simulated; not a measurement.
{"formula": "Pd4Au3Al2", "space_group": "C2/m", "property": "orbital make-up of the electronic states", "method": {"name": "r²SCAN, with Löwdin's projections of the states", "program": "our DFT code", "known_error": "In our tests on 61 crystals, our DFT code and VASP agreed within 0.05 eV on a centre and 1 point on a share nine times in ten, but another choice of orbitals often changes a share by 10 to 60% of itself, and typically moves a centre by 0.1 eV, or by 0.3 for an early metal's d and 0.7 for a metal's p."}, "notes": ["Our DFT code projects the states on free atoms' orbitals, made orthogonal by Löwdin's method, and our own script averages over energy, so counts and shares are approximate.", "A shell's centre is the mean energy of the middle 80% of its filled states, over all its element's atoms, and its marks are the means around their 10% and 90% points. Its count includes its share of the bonds, so a formally empty shell has one too.", "Energies are from the Fermi level, and states are counted down to −12 eV, or −17 for Al 3p. A shell may have gaps between its marks, so its centre is a mean and needn't be a level. Weight in a distant band can pull a mark far out, and the centre too.", "Densities of states are of both spins, and are converged to about 5%, except beside narrow peaks and in dips. Those at the Fermi level are averaged over about 0.1 eV, so beside a steep edge they take in its tail.", "The rest of the states lies in shells that aren't named, such as most elements' outer s, or in no orbital, as between the atoms. Most metals' empty p shells aren't projected on, so their neighbours' counts and shares take in part of that weight.", "These states are calculated without spin–orbit coupling, which would split Au 5d."], "values": {"filled_shells": {"Pd 4d": {"electrons_per_atom": 9.4, "centre_eV": -2.94, "lower_mark_eV": -5.4, "upper_mark_eV": -1.4}, "Au 5d": {"electrons_per_atom": 9.7, "centre_eV": -4.64, "lower_mark_eV": -6.2, "upper_mark_eV": -2.1}, "Al 3p": {"electrons_per_atom": 2.1, "centre_eV": -4.12, "lower_mark_eV": -6.9, "upper_mark_eV": -0.7}}, "states_at_the_fermi_level_per_eV_per_atom": 0.31, "mean_states_per_eV_per_atom_in_ranges_from_the_fermi_level": {"−1.5 to 0 eV": 0.55, "−0.3 to 0 eV": 0.35, "0 to 0.3 eV": 0.29, "0 to 1.5 eV": 0.28}, "shares_at_the_fermi_level_percent": {"Pd 4d": 32, "Al 3p": 24, "Au 5d": 10, "the rest": 34}, "states_at_the_fermi_level_per_eV_per_atom_of_its_element": {"Pd 4d": 0.23, "Au 5d": 0.097, "Al 3p": 0.34}}, "structure": {"cell": {"a": 8.687, "b": 3.819, "c": 8.659, "beta": 102.21}, "sites": [["Pd", "4i", 0.0162, 0, 0.3162], ["Pd", "4i", 0.3202, 0, 0.1175], ["Au", "2a", 0, 0, 0], ["Au", "4i", 0.3404, 0, 0.4433], ["Al", "4i", 0.3264, 0, 0.7808]], "relaxed_in": "r²SCAN", "starting_structure": "a calculated one from the Alexandria database"}, "ground_state": {"method": "r²SCAN", "program": "our DFT code", "energy_above_hull_meV_per_atom": 86, "magnetic_order": "none"}, "notes_on_the_results": {"notes": ["Within 1.5 eV of the Fermi level the density of states, per eV and atom and averaged over about 0.1 eV, is highest (1.32) at the lower end of that range. Within 1.5 eV of the Fermi level it is lowest (0.24) at +0.90 eV."]}, "run_times": {"this_property": ["Our DFT code, r²SCAN single point with density of states (9 atoms, 500 k-points, 2,888-point k-mesh for the density of states): 39 s on 16 vCPUs (AMD EPYC)."]}}